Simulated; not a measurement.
{"formula": "Zn4B6O12S", "space_group": "I-43m", "property": "surface energy and band edges", "of": {"face": "(1 1 0)", "termination": "half a plane of B, with 2 O at 0.37 Å beneath it as cut"}, "method": {"name": "r²SCAN on a slab, with HSE06 for the band edges that are marked so", "program": "dft", "known_error": "In our tests on ten faces, ionisation energies were on average 0.4 eV off in HSE06 and 0.8 in r²SCAN, and up to 1.1 and 1.7 too low (MgO), and seven faces' affinities 0.3 and 0.4 eV off on average, and up to 0.9 and 1.2; the surface energy is untested."}, "notes": ["The cut parts groups that share a corner in the crystal, and leaves the bridging O on only one of them. Such a face may bond again in a way that wasn't found, and lie much lower.", "The band edges are the crystal's own, and leave out the face's states in the gap.", "The cut leaves half of one plane on each side, and a face that ends in a whole plane can have very different values.", "The cut breaks 9.7 B–O (1.48 Å) and 9.7 Zn–O (1.96 Å) bonds per nm², for the two new faces together.", "The slab is bare and stoichiometric. A learned potential (PET-OMat) chose its cut and starting positions, from which r²SCAN relaxed it, with its middle held. A reconstruction may have been missed.", "The remaining notes are on the crystal's structure and ground state.", "The gap in r²SCAN is typically 20 to 30% too narrow, by our tests."], "caution": "Some of these results are doubtful; see the notes after them.", "values": {"surface_energy_J_per_m2": 1.49, "ionisation_energy_eV": 8.54, "electron_affinity_eV": 3.17, "ionisation_energy_hse06_eV": 9.33, "electron_affinity_hse06_eV": 2.78, "gap_at_face_eV": 4.14, "filled_surface_states_above_valence_top_eV": 0.92, "empty_surface_states_below_conduction_bottom_eV": 0.31, "tensile_surface_stress_averaged_over_directions_N_per_m": -0.3, "outer_atoms_move_out_from_slab_middle_A": {"B": -0.24}}, "structure": {"cell": {"a": 7.622}, "sites": [["Zn", "8c", 0.1711, 0.1711, 0.1711], ["B", "12d", 0.25, 0.5, 0], ["O", "24g", 0.1429, 0.1429, 0.425], ["S", "2a", 0, 0, 0]], "relaxed_in": "r²SCAN", "starting_structure": "a measured one from the Crystallography Open Database", "slab": {"atoms": 69, "thickness_A": 16.2, "surface_cell": {"a": 6.6, "b": 6.6, "gamma": 109.5}}}, "ground_state": {"method": "r²SCAN", "program": "dft", "energy_above_hull_meV_per_atom": 0, "magnetic_order": "none"}, "notes_on_the_results": {"notes": ["Relaxing forms new B–O bonds of 1.44 Å in place of severed ones.", "It moves O atoms by up to 2.5 Å, so the values are of a face that has rearranged, and may no longer end as it was cut.", "The face's states suggest that broken B–O bonds are left dangling, and a face that rebonds can have a far lower energy and other band edges.", "Another cut of this face, which the learned potential puts about as low or lower, wasn't calculated to the end or failed a check."]}, "run_times": {"this_property": ["The learned potential PET-OMat, first guess at the structure, which DFT may not use (23 atoms): 10 s on 4 vCPUs (Intel Xeon).", "The learned potential PET-OMat, screening and relaxations of candidate slabs, 6 runs: from 12 s (at most 128 atoms) to 7.4 min (at most 128 atoms, 5 faces) on 16 vCPUs, summing to 18 min.", "r²SCAN single point, 19 runs: from 16 s (69 atoms, 16 k-points, cell with vacuum) to 6.4 min (207 atoms, 36 k-points, cell with vacuum) on 16 vCPUs, summing to 37 min.", "r²SCAN single point, 7 runs: from 26 s (23 atoms, 64 k-points) to 77 s (46 atoms, 40 k-points) on 4 vCPUs (Intel Xeon), summing to 4.8 min.", "r²SCAN relaxation in a fixed cell, 4 runs (9 k-points, cell with vacuum): from 16 s (46 atoms, 6 steps) to 45 s (69 atoms, 5 steps) on 16 vCPUs, summing to 1.8 min.", "r²SCAN single point with band energies, 2 runs (cell with vacuum): 37 s (69 atoms, 16 k-points, bands at 20 k-points) and 42 s (115 atoms, 9 k-points, bands at 16 k-points) on 16 vCPUs (AMD EPYC).", "r²SCAN single point with band energies, 2 runs (23 atoms, bands at 1 k-point): 9 s (3×3×3 k-mesh) and 12 s (32 k-points) on 4 vCPUs (Intel Xeon).", "HSE06 single point with band energies (23 atoms, 3×3×3 k-mesh, bands at 2 k-points): 12 s on 16 vCPUs (AMD EPYC).", "HSE06 single point, 2 runs (4 k-points, cell with vacuum): 23 s (46 atoms) and 26 s (69 atoms) on 16 vCPUs (AMD EPYC).", "Together these used 16 vCPU-hours.", "These runs were for 7 cuts of its faces together."]}}